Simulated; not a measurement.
{"formula": "Ba14SrMg", "space_group": "Amm2", "property": "relaxed structure and formation energy", "method": {"name": "r²SCAN", "program": "dft", "known_error": "On alloys and other crystals with few anions or none in our tests, it missed measured formation enthalpies by 0.05 eV per atom and volumes by 1.5% on average. Its competing phases and elements may have used any of our builds. Put on one zero, their energies agreed within 0.13 meV per atom in nine of ten, but about one magnetic run in fifty ended in another state."}, "notes": ["A learned potential took the relaxation's first steps, and DFT finished it. No distortion of lower symmetry was looked for, except any that an order of spins or orbitals brings, so the crystal may be unstable against one.", "The hull is built from a list of measured and predicted phases of these elements, in the same method. Most of those were relaxed by a learned potential and then loosely by DFT, which in a few left the potential's cell as it was.", "The states at the Fermi level are averaged over about 0.1 eV.", "A label such as Ba1 counts that element's sites, in the structure's order.", "The formation energy is relative to bcc Ba, fcc Sr (ferromagnetic in r²SCAN, unlike the real metal; the moments lower that metal by about 8 meV per Sr atom) and hcp Mg."], "caution": "Some of these results are doubtful; see the notes after them.", "values": {"formation_energy_eV_per_atom": -0.009, "energy_above_hull_meV_per_atom": 11, "cohesive_energy_eV_per_atom": 2.01, "band_gap_eV": 0.0, "states_at_fermi_level_per_eV_per_atom": 0.84, "unenhanced_sommerfeld_coefficient_mJ_per_K2_per_mol_of_atoms": 1.99, "density_g_per_cm3": 3.39, "volume_Å3_per_atom": 62.37, "magnetic_order": "ferromagnetic", "kind_of_order_is_decided_in_this_method": false, "net_moment_μB_per_formula_unit": 0.08, "dimensions_of_bonding": 3, "is_polar": true, "nearest_neighbours_Å": {"Ba–Mg": 4.1, "Ba–Sr": 4.2, "Ba–Ba": 4.26}, "neighbours": {"Ba1 and Ba2": "12 Ba at 4.36 to 5.05 Å", "Ba3": "11 Ba at 4.26 to 4.85 Å and 1 Sr at 4.61 Å", "Ba4": "11 Ba at 4.28 to 5.05 Å and 1 Mg at 4.44 Å", "Ba5": "12 Ba at 4.26 to 5.16 Å", "Ba6": "2 Mg at 4.21 and 4.56 Å, 8 Ba at 4.28 to 4.92 Å and 2 Sr at 4.32 and 4.45 Å", "Ba7": "1 Mg at 4.10 Å, 1 Sr at 4.20 Å and 10 Ba at 4.32 to 5.16 Å", "Sr": "10 Ba at 4.20 to 4.61 Å", "Mg": "10 Ba at 4.10 to 4.56 Å"}, "lowest_mixture_of_other_formulas": [{"formula": "Ba13Sr2", "space_group": "P-1", "share_of_atoms": 0.469, "formation_energy_eV_per_atom": -0.022, "structure_is_from": "Alexandria"}, {"formula": "Ba", "share_of_atoms": 0.438}, {"formula": "BaMg2", "space_group": "P6_3/mmc", "share_of_atoms": 0.094, "formation_energy_eV_per_atom": -0.097, "structure_is_from": "the Materials Project"}], "energy_above_that_mixture_meV_per_atom": 11}, "structure": {"cell": {"a": 14.127, "b": 9.656, "c": 14.632}, "sites": [["Ba", "2a", 0, 0, 0], ["Ba", "2a", 0, 0, 0.4991], ["Ba", "4c", 0.2453, 0, 0.2317], ["Ba", "4c", 0.2562, 0, 0.7396], ["Ba", "4d", 0, 0.2449, 0.7493], ["Ba", "4e", 0.5, 0.2453, 0.282], ["Ba", "8f", 0.2672, 0.2376, 0.4899], ["Sr", "2b", 0.5, 0, 0.0352], ["Mg", "2b", 0.5, 0, 0.548]], "relaxed_in": "r²SCAN", "before_relaxation": {"source": "a calculated one from the Alexandria database", "space_group": "Amm2", "cell": {"a": 13.84, "b": 9.941, "c": 13.933}, "sites": [["Ba", "2a", 0, 0, 0], ["Ba", "2a", 0, 0, 0.4985], ["Ba", "4c", 0.2479, 0, 0.2447], ["Ba", "4c", 0.2507, 0, 0.7557], ["Ba", "4d", 0, 0.2483, 0.7493], ["Ba", "4e", 0.5, 0.2483, 0.2538], ["Ba", "8f", 0.2671, 0.2359, 0.5009], ["Sr", "2b", 0.5, 0, 0.0031], ["Mg", "2b", 0.5, 0, 0.5133]]}}, "notes_on_the_results": {"notes": ["The crystal's relaxation moved far from the starting structure.", "Another structure of this formula, one from Alexandria in space group Amm2 too but with its atoms arranged differently, lies 11 meV per atom above the crystal.", "The magnetic order is undecided, since no order with opposed spins was tried. DFT often gives a metal weak moments that the real one lacks, so this one's may not be real."]}, "run_times": {"relaxation_and_ground_state": ["The learned potential PET-MAD, first guess at the structure, which DFT may not use (16 atoms): 14 s on 4 vCPUs (AMD EPYC).", "r²SCAN single point, 2 runs (16 atoms): 32 s (32 k-points, light settings) and 5.9 min (16 k-points, spin-polarised) on 4 vCPUs (AMD EPYC).", "r²SCAN single point, 3 runs (16 atoms, 32 k-points, spin-polarised, light settings): 35 to 62 s each on 16 vCPUs (AMD EPYC), summing to 2.6 min.", "r²SCAN relaxation, 6 runs (16 atoms): from 21 s (48 k-points, 2 steps) to 11 min (48 k-points, spin-polarised, 15 steps) on 16 vCPUs (AMD EPYC), summing to 20 min.", "r²SCAN single point with band energies (16 atoms, 240 k-points, bands at 63 k-points, spin-polarised): 10 min on 16 vCPUs (AMD EPYC).", "Together these used 9.3 vCPU-hours."]}}